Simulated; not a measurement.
{"formula": "Ca3Ir4Si4", "space_group": "Immm", "property": "electric field gradients and quadrupole couplings", "method": {"name": "r²SCAN", "program": "dft", "known_error": "These runs use's own PAW data, which differ from the ground state's."}, "notes": ["The gradients are for atoms at rest. Vzz is the tensor's principal value of largest size. A coupling is the size of eQVzz/h, for the isotope's tabulated quadrupole moment Q (Stone, IAEA, INDC(NDS)-0833, 2021). A site's number counts its element's sites in the structure's order.", "Spin–orbit coupling is left out, which can move the gradients at and beside Ir. In our tests it moved some heavy elements' by next to nothing, and Bi's in Bi₂Se₃ by over half."], "caution": "Some of these results are doubtful; see the notes after them.", "values": {"sites": {"Ca1": {"Vzz_1e21_V_per_m2": 1.96, "asymmetry": 0.13, "isotope": "43Ca", "quadrupole_coupling_size_MHz": 1.94, "highest_NQR_line_MHz": 0.415}, "Ca2": {"Vzz_1e21_V_per_m2": -1.05, "asymmetry": 0.88, "isotope": "43Ca", "quadrupole_coupling_size_MHz": 1.03, "highest_NQR_line_MHz": 0.203}, "Ir1": {"Vzz_1e21_V_per_m2": 22.9, "asymmetry": 0.13, "Vzz_axis": "along c", "isotope": "191Ir", "quadrupole_coupling_size_MHz": 452, "highest_NQR_line_MHz": 227}, "Ir2": {"Vzz_1e21_V_per_m2": -31.3, "asymmetry": 0.75, "Vzz_axis": "along c (towards a neighbouring Si)", "isotope": "191Ir", "quadrupole_coupling_size_MHz": 617, "highest_NQR_line_MHz": 336}, "Si1": {"Vzz_1e21_V_per_m2": -3.11, "asymmetry": 0.83}, "Si2": {"Vzz_1e21_V_per_m2": -2.73, "asymmetry": 0.38}}}, "structure": {"cell": {"a": 3.982, "b": 4.212, "c": 24.267}, "sites": [["Ca", "2a", 0, 0, 0], ["Ca", "4j", 0.5, 0, 0.1445], ["Ir", "4i", 0, 0, 0.2491], ["Ir", "4j", 0.5, 0, 0.4003], ["Si", "4i", 0, 0, 0.4503], ["Si", "4j", 0.5, 0, 0.3017]], "relaxed_in": "r²SCAN", "starting_structure": "a calculated one from the Alexandria database"}, "ground_state": {"method": "r²SCAN", "program": "dft", "energy_above_hull_meV_per_atom": 75, "magnetic_order": "none"}, "notes_on_the_results": {"notes": ["By Löwdin's projections in the DFT code, Ir1's d orbitals hold 8.15 electrons, and dxy + dx²−y² − (dxz + dyz)/2 − dz² is −0.25, with z along the axis of Vzz; Ir2's d orbitals hold 8.26 electrons, and dxy + dx²−y² − (dxz + dyz)/2 − dz² is +0.15, with z along the axis of Vzz. These counts move charge from anions to cations, so they compare only between sites with like neighbours, and to about 0.03 electron. A positive imbalance makes Vzz more positive, but uneven p orbitals, which aren't counted, often outweigh it.", "The gradient at Ir1 and Ir2 is less sure than the known error says.", "At Ca1, Ca2, Si1 and Si2, a coarser mesh of k-points may change the gradient by up to a quarter, or by 0.04 × 10²¹ V/m² where it is small.", "Where the asymmetry is near 1, Vzz's sign and axis say little.", "The remaining notes are on the crystal's structure and ground state.", "The crystal lies 75 meV per atom above another structure of this formula, a measured one (COD 1532208) in space group I-43m."]}, "run_times": {"this_property": ["r²SCAN single point with electric field gradients (11 atoms, 960 k-points): 64 s on 4 vCPUs (Intel Xeon).", "r²SCAN single point with electric field gradients on a coarser k-mesh as a check (11 atoms, 560 k-points): 42 s on 4 vCPUs (Intel Xeon).", "r²SCAN single point (11 atoms, 560 k-points): 12 s on 16 vCPUs (AMD EPYC).", "Together these used 10 vCPU-minutes."]}}